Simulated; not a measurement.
{"formula": "AgCuI2", "space_group": "Pmn2_1", "property": "Bader charges", "method": {"name": "r²SCAN+rVV10, with Bader's analysis of the density", "program": "our DFT code", "known_error": "In our tests on over 100 crystals, our DFT code's and VASP's mean charges of an element differed by 0.01 e in the median, and by about 0.3 e at most, in perchlorates, where our DFT code's match a calculation with all the electrons."}, "notes": ["A Bader charge is not an oxidation state: in a salt it's usually smaller, and in an alloy it also counts how the atoms share the space.", "Our own script averages the atoms' charges, and gives any maximum of the density on a bond between two like atoms of a non-metal or metalloid to those atoms.", "The values leave out spin–orbit coupling.", "The remaining notes are on the crystal's structure and ground state.", "r²SCAN binds monovalent Cu in halides too weakly against divalent Cu and the metal, by 0.3 to 0.5 eV for each Cu atom in our tests against measurement. So it makes the real CuCl, CuBr and CuI unstable, and halides with less Cu too stable.", "r²SCAN+rVV10 puts Cu's and Ag's filled d levels too high, so such a compound's gap is typically 1 to 2 eV too narrow, and can close.", "With spin–orbit coupling a gap in r²SCAN+rVV10 is usually too narrow, so it needn't be nearer the real one than the gap without."], "values": {"mean_charges_e": {"Ag": 0.32, "Cu": 0.38, "I": -0.35}, "mean_basin_volumes_Å3": {"Ag": 24.9, "Cu": 16.7, "I": 39.8}}, "structure": {"cell": {"a": 4.337, "b": 8.924, "c": 6.263}, "sites": [["Ag", "2a", 0, 0.1398, 0], ["Cu", "2a", 0, 0.6148, 0.0111], ["I", "2a", 0, 0.3943, 0.7404], ["I", "2a", 0, 0.861, 0.7908]], "relaxed_in": "r²SCAN+rVV10", "starting_structure": "a calculated one from the Alexandria database"}, "ground_state": {"method": "r²SCAN+rVV10", "program": "our DFT code", "energy_above_hull_meV_per_atom": 30, "magnetic_order": "none"}, "run_times": {"this_property": ["Our DFT code, r²SCAN+rVV10 single point with Bader charges (8 atoms, 144 k-points): 34 s on 4 vCPUs (Intel Xeon)."]}}